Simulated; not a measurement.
{"reaction": "[Ru(C₃H₂O₄)(H₂O)₄] + H₂O ⇌ [Ru(C₃H₂O₄)(OH)(H₂O)₄]⁻ + H⁺", "what": "Loss of a proton from Ru(II) with 1 × malonate, at a net charge of 0", "ligand": {"name": "malonate", "as_a_neutral_molecule": "C₃H₄O₄", "SMILES_without_its_movable_protons,_and_with_its_donors_numbered": "[O-:1]C(=[O:2])CC([O-:3])=[O:4]"}, "about": "An equilibrium in water at 25 °C and infinite dilution, of the sort that decides what wet etches, cleans and polishes dissolve and keep in solution. A complex here has one central atom, and is given in its lowest form found, with whatever number of bound waters that has. Ions and ligands are crossed to fill series, so many of these species would really precipitate, polymerise or react further, or form too slowly to be seen, and none of that is considered.", "series": ["Loss of a proton from M(II) with 1 × malonate, at a net charge of 0", "Loss of a proton from Ru(II) with 1 × L, at a net charge of 0", "Loss of a proton from Ru(II) with n × malonate, at a net charge of +2 − 2n", "Loss of a proton from Ru(II) with 1 × malonate, at a net charge of q"], "method": {"solvent": "There are two models of the water, both inside a continuum. The fuller one gives each solute 12 explicit outer waters, beyond any that are bound to its centre. The other has no outer waters. The continuum has no hydrogen bonds, and hydrates small or highly charged ions too weakly, so without outer waters a reaction that neutralises charge is often too favourable by many powers of ten.", "structures": "The learned potential OrbMol-v2, with a cheap continuum and corrections from DFT, searched the number of bound waters, the donors, the protons' places, the shape and the conformation. The lowest forms were then relaxed in B3LYP-D4 by PySCF, in C-PCM water with SMD's radii, with def2-SVP on H to F, def2-TZVP on heavier atoms (less the main groups' f functions), and diffuse functions on N, chalcogens and halogens. They were ranked by their free energy in ωB97M-V, the main method, less 8 kJ/mol for each bound water, which is our estimate of its gain from outer waters. The lowest was given outer waters, as were any close second and any likely form with one or two more bound waters, which may last only among outer ones. The lowest of those was then taken, by that method and the potential's vibrations, or by DFT's own where those were in doubt. It's used in every method. The model with no outer waters uses the form from which that cluster was begun, which needn't be its own lowest. Except under its clusters, a species is described below as it is with no outer waters.", "outer_waters": "The learned potential searched about 250 arrangements of the outer waters on that form, and B3LYP-D4 relaxed the whole of the likeliest cluster in which the solute keeps its protons and ligands. Its vibrations are from one-sided differences of DFT's forces, less the potential's estimate of their anharmonic error. A solute X has the chemical potential of X(H₂O)₁₂, less that of (H₂O)₁₂ at a twelfth of the liquid's concentration. One minimum so stands for the liquid's many arrangements. Bound waters may come off as it relaxes, which leaves more than 12 outer ones, and those further ones are subtracted at water's own chemical potential. The solute's conformation isn't searched again among the waters, so it may keep an inner hydrogen bond that they would really open. A free ligand, or an ion with only water's ligands, usually has the mean of two or three independent searches. Any CCSD(T) value with outer waters is ωB97M-V's, plus what CCSD(T) changes in the reaction without them, in which each proton is for this counted as H₃O⁺ less H₂O. There is none if a species has another form among the waters.", "free_energies": "All methods share the terms for nuclear motion: a rigid rotor with B3LYP-D4's unscaled harmonic vibrations, from differences of its forces, with Grimme's free-rotor entropy for modes under about 100 cm⁻¹. Small imaginary wavenumbers, which waters' nearly free turns often give, count as real. The terms include the spin's multiplicity and the symmetry number, which for a complex and its clusters is that of its donors on the nearest ideal polyhedron, halved if it's chiral and its ligand isn't. A linear complex has the whole molecule's, if that is larger. Other forms, conformers and orbital degeneracy aren't counted. Solutes are at 1 mol/L, and water is the pure liquid.", "stand_ins": "So it searched again, with a closed-shell element standing in for the centre, for the forms and outer waters of [Ru(C₃H₂O₄)(OH)(H₂O)₄]⁻. DFT relaxed both results with the real element, and the second was taken if it was clearly lower or a new form.", "energies": "Final energies are single points by PySCF, in the def2-TZVPD basis with density fitting, in SMD's continuum of water at 25 °C, with SMD18's radii for Br and I and at least 2 Å for each metal. Elements past Kr have def2's scalar-relativistic core potentials, and there is no other relativity, no spin–orbit coupling and no counterpoise correction. The second continuum is C-PCM, with 1.2 times the van der Waals radii (1.32 Å for H, and at least 2.4 Å for metals) and no surface tensions. The values in a vacuum are on the same structures. There most ions with two or more negative charges don't bind their last electrons, which only the basis holds in. CCSD(T) is a composite estimate of its basis limit in a vacuum, with ωB97M-V's solvation energy added: Hartree–Fock in quadruple zeta, MP2's correlation extrapolated from triple and quadruple zeta (both by PySCF), and Psi4's DLPNO-CCSD(T) less its local MP2 in triple zeta, with its normal cut-offs, but for a tight one on pairs and looser ones on triples. The bases are jun-cc-pV(n+d)Z for H, B to F and Al to Cl, cc-pwCVnZ for the d block, and aug-cc-pwCVnZ less its highest diffuse shell for the heavier p block, with core potentials from Cu on. The d block's outer cores and the heavier p block's d shells are correlated, and other cores are frozen. On 14 small reactions of ours, the local approximation was 0.014 eV (0.6% of their mean size) from canonical CCSD(T) on average, and at most 0.04 eV (3%), and bound every complex a little too weakly.", "water": "With outer waters, a water molecule's chemical potential is the step from (H₂O)₁₂ to (H₂O)₁₃, by the means of about 16 searches of each. Without them, it's that of one molecule in the continuum, at 55.34 mol/L.", "protons": "With outer waters, the proton's chemical potential is calculated, as the step from (H₂O)₁₂ to H⁺(H₂O)₁₂. Without them it isn't calculated: its hydration free energy is −1112.5 kJ/mol, which Tissandier and colleagues derived from measurements (as given by Kelly, Cramer and Truhlar, J. Phys. Chem. B 111, 408).", "properties": "Charges, spins and Wiberg's bond orders are of ωB97M-V's orbitals in SMD, in intrinsic atomic orbitals that are built on the free atoms' Hartree–Fock orbitals. The frontier levels are that calculation's too, where the lowest empty one is often a diffuse state, and the dipole is about the centre of mass.", "tests": "Of 464 species that were searched again with twice the starts, 13 came out over 14 kJ/mol lower with outer waters, which is 2.5 powers of ten in a constant, and 13 as much higher. The largest fall was 25 kJ/mol. Of 925 searches of outer waters on ions that had several, 1 ended over 25 kJ/mol above their middle one, or the lower of two. Such a stray is left out, but wouldn't be noticed in a complex with a ligand, which nearly always has only one. In 189 reactions with no outer waters, ωB97M-V/def2-QZVPPD was 2.9 kJ/mol from the main method on average (4.2% of their free energies' mean size). In 189 reactions with no outer waters, ωB97M-V by Psi4 was 0.9 kJ/mol from the main method on average (1.3% of their free energies' mean size).", "runs": "The runs below include those on rival forms, whose warnings needn't apply to the forms that are used."}, "results": [{"model": "with 12 outer waters", "equation": "[Ru(C₃H₂O₄)(H₂O)₄] + H₂O ⇌ [Ru(C₃H₂O₄)(OH)(H₂O)₄]⁻ + H⁺", "known_error": "Against 183 pKa values of complexes and oxoacids that were measured, or follow from measured constants, ωB97M-V's values with 12 outer waters were 1.6 powers of ten off on average (26% of their mean size), with a mean error of −0.3. The other methods' average misses were: PBE0-D3(BJ) 2.2, r²SCAN-D4 2.6, CCSD(T) 2.1 (on 81). Between like-charged cases that differ only in the ion or the ligand, the 1548 changes were off by 55% of their measured mean size, and 90% of the 1221 of a power of ten or more had the right sign. Within one oxidation state, the 563 changes were off by 80% of their measured mean size, and 85% of the 362 of a power of ten or more had the right sign. The check of ωB97M-V, whose marks were 2 powers of ten, 50% and 85%, was missed. For the 50 with this case's charges, the mean error was −1.0, with a standard deviation of 2.2. Too few have this ion or this ligand to give an error for those.", "scatter": "Independent searches of one solute's outer waters scatter by about 6 kJ/mol, which here is a standard deviation of about 1.4 in the value.", "pKa": {"ωB97M-V": 13.6, "PBE0-D3(BJ)": 12.0, "r²SCAN-D4": 11.3, "CCSD(T)": 15.2}, "agreement": "The 4 methods agree in sign, and span 3.9, or 29% of ωB97M-V's value. They share the structures and the model of the water, whose errors aren't in that spread."}, {"model": "with no outer waters", "equation": "[Ru(C₃H₂O₄)(H₂O)₄] + H₂O ⇌ [Ru(C₃H₂O₄)(OH)(H₂O)₄]⁻ + H⁺", "known_error": "Against 184 pKa values of complexes and oxoacids that were measured, or follow from measured constants, ωB97M-V's values with no outer waters were 3.7 powers of ten off on average (61% of their mean size), with a mean error of −1.6. The other methods' average misses were: PBE0-D3(BJ) 3.7, r²SCAN-D4 3.6, LC-ωPBE-D3(BJ) 3.8, CCSD(T) 4.3 (on 98). Between like-charged cases that differ only in the ion or the ligand, the 1583 changes were off by 91% of their measured mean size, and 87% of the 1256 of a power of ten or more had the right sign. Within one oxidation state, the 564 changes were off by 118% of their measured mean size, and 85% of the 363 of a power of ten or more had the right sign. The check of ωB97M-V, whose marks were 2 powers of ten, 50% and 85%, was missed. For the 51 with this case's charges, the mean error was −1.4, with a standard deviation of 3.9. Too few have this ion or this ligand to give an error for those.", "pKa": {"ωB97M-V": 15.6, "PBE0-D3(BJ)": 17.6, "r²SCAN-D4": 15.2, "LC-ωPBE-D3(BJ)": 19.3, "CCSD(T)": 18.8}, "agreement": "The 5 methods agree in sign, and span 4.1, or 26% of ωB97M-V's value. They share the structures and the model of the water, whose errors aren't in that spread.", "in_another_continuum": {"ωB97M-V in C-PCM": 14.9}}], "free_energy's_parts_kJ_per_mol": {"ωB97M-V energy in a vacuum": 1306.0, "ωB97M-V SMD solvation": -87.3, "the protons' cited hydration": -1112.5, "B3LYP-D4 nuclear motion, with spin and symmetry": -17.3, "total with no outer waters": 88.9, "ωB97M-V change to the model with outer waters": -11.2, "total with 12 outer waters": 77.7}, "species": [{"species": "[Ru(C₃H₂O₄)(H₂O)₄]", "spin": "singlet", "spins_tried": ["singlet"], "coordination_number": 6, "shape": "octahedral", "opposite_each_other": ["H₂O and H₂O", "H₂O and carboxyl O of C₃H₂O₄", "H₂O and carboxyl O of C₃H₂O₄"], "bonds_to_the_centre": [{"donor": "carboxyl O of C₃H₂O₄", "B3LYP-D4_lengths_Å": [2.069, 2.07], "ωB97M-V_bond_orders": [0.37, 0.37]}, {"donor": "H₂O", "B3LYP-D4_lengths_Å": [2.143, 2.15, 2.174, 2.175], "ωB97M-V_bond_orders": [0.28, 0.28, 0.25, 0.25]}], "ωB97M-V_charges_e": {"Ru": 0.9, "C₃H₂O₄": -1.52, "H₂O, on average": 0.16}, "most_positive_proton": {"on": "O", "ωB97M-V_charge_e": 0.433, "B3LYP-D4_bond_length_Å": 0.972}, "ωB97M-V_levels_eV": {"highest filled": -7.689, "lowest empty": 0.554}, "ωB97M-V_dipole_D": 20.24, "ωB97M-V_SMD_solvation_energy_kJ_per_mol": -262.4, "CCSD_T1_diagnostic": 0.0168, "B3LYP-D4_zero_point_energy_kJ_per_mol": 408.7, "symmetry_number": 2, "searched": {"relaxations by the learned potential": 660, "constitutions ranked by DFT": 56, "forms that DFT began to relax": 9}, "other_forms": [{"form": "[Ru(C₃H₂O₄)(H₂O)₅]", "spin": "singlet", "shape": "octahedral", "donors": {"carboxyl O of C₃H₂O₄": 1, "H₂O": 5}, "free_energy_above_it_with_no_outer_waters_kJ_per_mol": {"ωB97M-V": 18.9, "PBE0-D3(BJ)": 17.4, "r²SCAN-D4": 15.8, "LC-ωPBE-D3(BJ)": 22.0}}], "B3LYP-D4_harmonic_wavenumbers_cm⁻¹": "52 61 65 73 85 97 112 117 122 124 146 163 188 211 230 262 309 333 354 356 373 384 449 469 532 544 556 565 580 648 651 656 675 693 742 828 949 967 974 1168 1294 1361 1420 1431 1588 1592 1595 1595 1604 1619 3068 3158 3721 3735 3737 3738 3792 3804 3807 3809", "B3LYP-D4_atoms_Å": "Ru 0.000 0.000 0.000; O 1.172 -1.447 0.903; C 2.237 -1.201 1.575; O 2.990 -2.107 1.988; C 2.568 0.250 1.924; C 2.594 1.263 0.777; O 1.579 1.336 -0.005; O 3.583 2.015 0.660; H 1.787 0.589 2.626; H 3.527 0.282 2.450; O -1.669 -1.394 -0.047; O -1.237 1.483 -1.000; O -0.759 0.727 1.875; O 0.707 -0.775 -1.868; H -1.697 0.978 1.825; H 1.335 -1.505 -1.728; H -1.568 1.199 -1.867; H -1.909 -1.683 -0.943; H -0.753 2.307 -1.176; H -0.303 1.526 2.188; H 1.202 -0.118 -2.387; H -1.473 -2.215 0.435", "forms_compared_with_outer_waters": {"about": "Each is from its own search, and as DFT left it. Their free energies are by ωB97M-V and the learned potential's vibrations, and are unsure by about 10 kJ/mol. ", "forms": [{"form": "[Ru(C₃H₂O₄)(H₂O)₄]", "spin": "singlet", "shape": "octahedral", "donors": {"carboxyl O of C₃H₂O₄": 2, "H₂O": 4}, "free_energy_kJ_per_mol": 0}, {"form": "[Ru(C₃H₂O₄)(H₂O)₅]", "spin": "singlet", "shape": "octahedral", "donors": {"carboxyl O of C₃H₂O₄": 1, "H₂O": 5}, "free_energy_kJ_per_mol": 14}]}, "its_clusters_with_outer_waters": [{"hydrogen_bonds_given_to_the_outer_waters": 8, "hydrogen_bonds_taken_from_them": 8, "ωB97M-V_charge_on_them_e": 0.08, "B3LYP-D4_bonds_to_the_centre_Å": {"carboxyl O of C₃H₂O₄": [2.075, 2.084], "H₂O": [2.144, 2.16, 2.164, 2.185]}, "ωB97M-V_chemical_potential_less_that_with_no_outer_waters_kJ_per_mol": -44.7}], "the_first_cluster's_B3LYP-D4_atoms_Å": "Ru 0.000 0.000 0.000; O 1.120 -1.296 1.187; C 2.065 -0.943 1.974; O 2.812 -1.779 2.532; C 2.260 0.539 2.278; C 2.381 1.476 1.084; O 1.543 1.381 0.131; O 3.281 2.354 1.081; H 1.365 0.867 2.834; H 3.129 0.664 2.932; O -1.611 -1.460 -0.216; O -1.136 1.411 -1.184; O -1.010 0.785 1.721; O 0.983 -0.825 -1.738; H -1.964 0.795 1.496; H 1.698 -1.485 -1.518; H -1.241 1.211 -2.150; H -1.661 -1.729 -1.163; H -0.746 2.317 -1.118; H -0.771 1.748 1.855; H 1.430 -0.077 -2.208; H -1.361 -2.281 0.276; O -2.624 4.590 3.065; H -3.435 4.139 2.782; H -2.755 5.513 2.799; O 2.709 -4.088 1.062; H 1.780 -4.369 1.080; H 2.733 -3.305 1.672; O -0.386 3.358 1.961; H -1.169 3.835 2.317; H -0.315 3.630 1.018; O -1.218 -1.832 -2.912; H -0.300 -1.593 -2.629; H -1.149 -2.662 -3.406; O -0.400 -3.499 1.141; H -0.738 -3.715 2.023; H 0.265 -2.779 1.284; O 2.934 -2.582 -1.234; H 2.845 -3.165 -0.437; H 3.082 -3.186 -1.977; O 5.176 2.600 3.050; H 4.492 2.508 2.343; H 5.724 3.346 2.767; O -0.083 3.893 -0.758; H -0.511 4.675 -1.136; H 0.895 4.061 -0.815; O 2.136 1.502 -2.539; H 1.504 2.070 -3.006; H 1.995 1.701 -1.585; O -3.444 0.646 0.263; H -3.126 -0.273 0.156; H -2.834 1.131 -0.331; O -1.509 0.750 -3.780; H -2.404 0.983 -4.070; H -1.525 -0.226 -3.643; O 2.609 4.314 -0.717; H 3.011 4.086 -1.569; H 2.909 3.600 -0.098"}, {"species": "[Ru(C₃H₂O₄)(OH)(H₂O)₄]⁻", "spin": "singlet", "spins_tried": ["singlet"], "coordination_number": 6, "shape": "octahedral", "opposite_each_other": ["H₂O and H₂O", "H₂O and OH", "H₂O and carboxyl O of C₃H₂O₄"], "bonds_to_the_centre": [{"donor": "carboxyl O of C₃H₂O₄", "B3LYP-D4_lengths_Å": [2.091], "ωB97M-V_bond_orders": [0.35]}, {"donor": "OH", "B3LYP-D4_lengths_Å": [2.082], "ωB97M-V_bond_orders": [0.43]}, {"donor": "H₂O", "B3LYP-D4_lengths_Å": [2.147, 2.157, 2.176, 2.208], "ωB97M-V_bond_orders": [0.3, 0.27, 0.25, 0.24]}], "ωB97M-V_charges_e": {"Ru": 0.87, "C₃H₂O₄": -1.57, "H₂O, on average": 0.09, "OH": -0.67}, "most_positive_proton": {"on": "O", "ωB97M-V_charge_e": 0.429, "B3LYP-D4_bond_length_Å": 0.972}, "ωB97M-V_levels_eV": {"highest filled": -7.25, "lowest empty": 0.673}, "ωB97M-V_dipole_D": 19.18, "ωB97M-V_SMD_solvation_energy_kJ_per_mol": -380.5, "CCSD_T1_diagnostic": 0.017, "B3LYP-D4_zero_point_energy_kJ_per_mol": 440.7, "symmetry_number": 1, "searched": {"relaxations by the learned potential": 440, "constitutions ranked by DFT": 46, "forms that DFT began to relax": 18}, "other_forms": [{"form": "[Ru(C₃H₂O₄)(OH)(H₂O)₃]⁻", "spin": "singlet", "shape": "octahedral", "donors": {"carboxyl O of C₃H₂O₄": 2, "OH": 1, "H₂O": 3}, "free_energy_above_it_with_no_outer_waters_kJ_per_mol": {"ωB97M-V": -18.3, "PBE0-D3(BJ)": -17.2, "r²SCAN-D4": -15.9, "LC-ωPBE-D3(BJ)": -21.5}}], "B3LYP-D4_harmonic_wavenumbers_cm⁻¹": "25 52 55 86 96 108 114 129 131 147 168 176 197 217 225 251 269 271 337 343 358 365 378 410 433 453 473 510 562 589 609 622 645 657 661 699 711 779 805 918 923 965 970 1026 1168 1262 1358 1409 1464 1547 1566 1568 1592 1605 1640 2998 3072 3134 3180 3526 3722 3774 3785 3787 3796 3807", "B3LYP-D4_atoms_Å": "Ru 0.000 0.000 0.000; O -0.019 2.090 0.029; C -0.224 2.820 -0.997; O -0.877 2.456 -2.013; C 0.456 4.168 -0.997; C 1.929 4.063 -1.458; O 2.434 2.915 -1.640; O 2.543 5.146 -1.619; H -0.062 4.873 -1.662; H 0.464 4.594 0.018; O -1.184 -0.107 -1.788; O 1.771 0.333 -1.276; O -1.705 -0.415 1.121; O 1.218 0.116 1.776; O -0.015 -2.174 0.100; H -1.611 -0.080 2.024; H 1.506 1.027 1.955; H 1.974 1.306 -1.379; H 0.716 -2.564 0.605; H -1.208 0.876 -2.008; H 0.724 -0.149 2.571; H -2.100 -0.359 -1.589; H 2.580 -0.060 -0.917; H -0.787 -2.175 0.709", "forms_compared_with_outer_waters": {"about": "Each is from its own search, and as DFT left it. Their free energies are by ωB97M-V and the learned potential's vibrations, and are unsure by about 10 kJ/mol. ", "forms": [{"form": "[Ru(C₃H₂O₄)(OH)(H₂O)₄]⁻", "spin": "singlet", "shape": "octahedral", "donors": {"carboxyl O of C₃H₂O₄": 1, "H₂O": 4, "OH": 1}, "free_energy_kJ_per_mol": 0}, {"form": "[Ru(C₃H₂O₄)(OH)(H₂O)₃]⁻", "spin": "singlet", "shape": "octahedral", "donors": {"carboxyl O of C₃H₂O₄": 2, "OH": 1, "H₂O": 3}, "free_energy_kJ_per_mol": 3}]}, "its_clusters_with_outer_waters": [{"hydrogen_bonds_given_to_the_outer_waters": 6, "hydrogen_bonds_taken_from_them": 9, "ωB97M-V_charge_on_them_e": -0.3, "B3LYP-D4_bonds_to_the_centre_Å": {"carboxyl O of C₃H₂O₄": [2.102], "OH": [2.129], "H₂O": [2.139, 2.162, 2.167, 2.178]}, "ωB97M-V_chemical_potential_less_that_with_no_outer_waters_kJ_per_mol": -53.9}], "the_first_cluster's_B3LYP-D4_atoms_Å": "Ru 0.000 0.000 0.000; O 0.147 2.097 0.034; C 0.128 2.833 -1.012; O -0.510 2.569 -2.059; C 1.033 4.052 -0.979; C 2.433 3.672 -1.492; O 2.961 2.607 -1.027; O 2.983 4.429 -2.323; H 0.627 4.861 -1.597; H 1.150 4.402 0.058; O -1.066 -0.017 -1.855; O 1.813 0.099 -1.175; O -1.785 -0.049 1.160; O 1.184 0.004 1.815; O 0.009 -2.177 -0.055; H -2.410 0.611 0.826; H 1.876 0.721 1.786; H 2.267 0.968 -1.074; H 0.701 -2.509 0.571; H -1.075 0.946 -2.089; H 0.596 0.202 2.585; H -1.996 -0.348 -1.810; H 2.471 -0.612 -0.984; H -0.870 -2.513 0.250; O 5.231 1.549 -2.122; H 5.459 2.267 -2.751; H 4.419 1.910 -1.687; O 1.851 -0.790 -3.831; H 1.750 -0.285 -2.996; H 1.589 -1.690 -3.548; O -0.118 3.188 2.573; H 0.042 2.864 1.659; H -0.398 2.381 3.048; O 5.294 3.892 -3.665; H 5.950 4.546 -3.381; H 4.474 4.109 -3.147; O -2.589 -2.390 0.602; H -2.359 -1.437 0.923; H -3.050 -2.837 1.327; O -0.860 0.603 3.457; H -1.205 0.060 4.180; H -1.350 0.323 2.602; O 1.191 -3.126 -2.351; H 0.987 -4.060 -2.505; H 0.631 -2.848 -1.587; O 2.207 -2.530 1.518; H 2.808 -2.408 0.756; H 1.962 -1.611 1.775; O -3.527 -1.205 -1.681; H -3.626 -1.827 -2.418; H -3.320 -1.765 -0.894; O 3.442 -2.112 -1.021; H 4.033 -1.752 -1.727; H 2.758 -2.614 -1.517; O 4.649 -0.908 -3.196; H 4.853 0.000 -2.857; H 3.740 -0.841 -3.562; O 3.043 1.927 1.616; H 3.942 1.579 1.716; H 2.986 2.217 0.673"}], "run_times": ["a search by a learned potential (OrbMol-v2, with a cheap continuum), with single points by B3LYP-D4 in C-PCM water in PySCF (25 atoms): 330 s on 16 vCPUs (Intel Xeon).", "relaxation of the likeliest forms by B3LYP-D4 in C-PCM water, in PySCF, 3 runs (24 to 25 atoms): 924 to 1,269 s each on 8 vCPUs (AMD EPYC, Intel Xeon).", "a search by a learned potential (OrbMol-v2, with a cheap continuum), with single points and forces by B3LYP-D4 in C-PCM water in PySCF, 3 runs (24 to 25 atoms): 436 to 587 s each on 16 vCPUs (AMD EPYC).", "a search by a learned potential (OrbMol-v2, with a cheap continuum), with single points by B3LYP-D4 in C-PCM water in PySCF (3 atoms): 18 s on 8 vCPUs (AMD EPYC).", "relaxation of the likeliest forms by B3LYP-D4 in C-PCM water, in PySCF (3 atoms): 17 s on 4 vCPUs (AMD EPYC).", "vibrations by B3LYP-D4 in C-PCM water, in PySCF (3 atoms): 5 s on 4 vCPUs (AMD EPYC).", "def2-TZVPD single points in PySCF, in four functionals in SMD water, and in ωB97M-V also in C-PCM and a vacuum, 11 runs (3 to 25 atoms): 11 to 1,620 s each on 4 vCPUs (AMD EPYC).", "vibrations by B3LYP-D4 in C-PCM water, in PySCF, 4 runs (21 to 25 atoms): 578 to 959 s each on 16 vCPUs (AMD EPYC).", "a search of outer waters by a learned potential (OrbMol-v2, with a cheap continuum), 4 runs (57 to 61 atoms): 985 to 1,537 s each on 32 vCPUs (AMD EPYC, Intel Xeon).", "relaxation with outer waters by B3LYP-D4 in C-PCM water, in PySCF, 3 runs (57 to 58 atoms): 892 to 1,423 s each on 16 vCPUs (AMD EPYC).", "def2-TZVPD single points in PySCF, in three functionals in SMD water, 4 runs (57 to 61 atoms): 1,188 to 1,612 s each on 32 vCPUs (AMD EPYC, Intel Xeon).", "relaxation with outer waters by B3LYP-D4 in C-PCM water, in PySCF, 3 runs (60 to 61 atoms): 740 to 1,417 s each on 32 vCPUs (AMD EPYC).", "vibrations with outer waters by B3LYP-D4 in C-PCM water, in PySCF, 6 runs (58 to 60 atoms): 1,831 to 4,010 s each on 32 vCPUs (AMD EPYC).", "a search by a learned potential (OrbMol-v2, with a cheap continuum and a closed-shell stand-in for the centre), with single points and forces by B3LYP-D4 in C-PCM water in PySCF (24 atoms): 1,091 s on 16 vCPUs (AMD EPYC).", "a search of outer waters by a learned potential (OrbMol-v2, with a cheap continuum), with a closed-shell stand-in for the centre, 2 runs (57 to 60 atoms): 896 to 1,598 s each on 32 vCPUs (AMD EPYC, Intel Xeon)."]}